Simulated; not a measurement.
{"formula": "Ag2Cr3SbS8", "space_group": "R-3m", "property": "refractive index and optical absorption", "method": {"name": "r²SCAN by independent particles, moved to HSE06's gap, without excitons, local fields, phonons or spin–orbit coupling", "program": "dft"}, "notes": ["Optical spectrum by independent particles, in the DFT code with r²SCAN, without excitons, local fields, phonons or spin–orbit coupling. Every transition is moved up by 0.31 eV, which makes the least direct gap 0.39 eV, as in HSE06. That is also its band gap.", "HSE06 can open a false gap in a magnetic chalcogenide, pnictide or intermetallic compound of V, Cr, Fe, Co or Ni that is really a metal, or make a real gap far too wide: in one of our tests three times the measured one.", "The remaining notes are on the crystal's structure and ground state.", "r²SCAN can choose the wrong magnetic order, or give one to a crystal that really has none."], "caution": "Some of these results are doubtful; see the notes after them.", "structure": {"cell": {"a": 7.252, "c": 18.098}, "sites": [["Ag", "6c", 0, 0, 0.3672], ["Cr", "9d", 0.5, 0, 0.5], ["Sb", "3a", 0, 0, 0], ["S", "6c", 0, 0, 0.2333], ["S", "18h", 0.1538, 0.8462, 0.0916]], "relaxed_in": "r²SCAN", "starting_structure": "a guess, made by putting other elements into another crystal's structure, and relaxing or resizing it with learned potentials"}, "values": {"refractive_index_at_589_nm": null, "onset_of_direct_absorption_at_1_per_μm_eV": null}, "ground_state": {"method": "r²SCAN", "program": "dft", "energy_above_hull_meV_per_atom": 0, "magnetic_order": "antiferromagnetic"}, "notes_on_the_results": {"notes": ["The unshifted direct gap is under 0.15 eV. The dipoles grow as one over that gap, and a shift doesn't shrink them, so the absorption near the edge can be far too high. So none of the figures in these notes is given as a value.", "The transition across r²SCAN's least direct gap is weak: its Kane energy 2|p|²/m is 0.54 eV, as a mean over polarisations (0.81 across c and 0.00 along c). That is summed over the 2 transitions within about 0.03 eV of the lowest. The first one at that point whose mean Kane energy is 1 eV or more lies 2.39 eV higher.", "Averaged over polarisations, absorption reaches 1 per μm (10⁴ cm⁻¹) at 0.39 eV, which is at the band gap of 0.39 eV, and 10 per μm at 2.14 eV. At 589 nm (2.10 eV) it is 7.5 per μm.", "Some polarisation reaches 1 per μm at 0.39 eV, and at 0.78 eV all of them do, a spread of 0.39 eV. By axis, it is first reached at 0.39 eV across c and 0.78 eV along c.", "Up to 7 eV, the mean ε₂ has peaks of 4.0 at 0.5 eV, 2.3 at 1.6 eV, 10 at 2.8 eV and 9.7 at 4.4 eV.", "With the ions held, the mean permittivity is 11.82 in the static limit, for a long-wave index of 3.44 and a birefringence of 0.293. At 589 nm the mean refractive index is 3.87 (3.66 across c and 4.25 along c), with a birefringence of 0.592. That photon's energy lies above the direct gap, so the index there is the real part of a complex one, and can change fast with the wavelength. The mean index rises by 0.5101 from 656 to 486 nm, for an Abbe number of 5.6, which doesn't count, since the crystal absorbs at or near those wavelengths.", "Sunlight (AM1.5G) offers 67.0 mA/cm² above the band gap of 0.39 eV, of which a film 500 nm thick on a mirror, with no reflection at its front, absorbs 62.1. With only the radiative loss of a perfect absorber with that gap, the film's efficiency would be 8.5%.", "The shift exceeds the gap that it corrects, so the strength of the absorption near the edge is uncertain. In a magnet one shift for all transitions is crude, and those within an ion's own shell, which colour many such crystals, are missing. If p, d or f levels of Sb form a band edge, spin–orbit coupling mixes them, which can brighten a weak or forbidden transition, though not one that parity forbids, and can shrink the spread between polarisations.", "The remaining notes are on the crystal's structure and ground state.", "The ground state's band edges weren't searched for again with spin–orbit coupling, so its gap with that may be too wide.", "Calculated moments can open a gap as narrow as this crystal's in one that is really a metal, as r²SCAN's do in TaSe₂, though a real gap may also be wider."], "on_the_method": {"known_error": "Our tests don't cover a spectrum that fails its checks."}}, "run_times": {"this_property": ["HSE06 single point with band energies, 3 runs (28 atoms, 16 k-points, spin-polarised): from 83 s (bands at 3 k-points) to 91 s (bands at 2 k-points) on 16 vCPUs (AMD EPYC), summing to 4.3 min.", "PBEsol+U single point, 6 runs (28 atoms, 4 k-points, spin-polarised): 10 to 18 s each on 4 vCPUs (AMD EPYC), summing to 83 s.", "PBEsol+U search for the lowest filling of the orbitals (28 atoms, 4 k-points, spin-polarised, light settings): 8 s on 4 vCPUs (AMD EPYC).", "HSE06 single point with band energies (28 atoms, 16 k-points, bands at 2 k-points, spin-polarised): 3.5 min on 32 vCPUs (AMD EPYC).", "r²SCAN single point with independent-particle optics, 2 runs (28 atoms, 200 k-points, spin-polarised): 50 s (1 k-point for the optics, 64 empty bands) and 41 min (136 empty bands) on 16 vCPUs (AMD EPYC).", "Together these used 14 vCPU-hours."]}}